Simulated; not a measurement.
{"material": "amorphous SiO₂/largely crystalline HfO₂ with an oxide layer of Ra, at 3.6×10¹⁴ cations/cm²", "family": "thinner and thicker dipole layers between amorphous silica and largely crystalline hafnia", "design": {"dopant": "Ra", "codopant": null, "share": 50, "cations": 4}, "added_cations_1e14_per_cm2": {"Ra": 3.63}, "method": "Learned potentials made this structure. NEP89 quenched the two films, and PET-MAD relaxed them, and then, with every mass set to 25 u, melted the middle of the stack at 5000 K, held it at 3200 K for 4.5 ps, cooled it to 1400 K in 9 ps and then to 100 K, and relaxed it. r²SCAN at 500 eV (PAW, Γ point, dipole correction) then relaxed it for up to 12 steps, towards 0.12 eV/Å. Atoms tagged 0 stayed where the potentials put them, and those tagged 2 moved as one body. The undoped stacks' and crystalline oxides' values were calculated beforehand in the DFT code, with the same PAW files. A threshold shift is the vacuum step of a blank, which is the same stack with a layer of HfO₂, less this stack's. The blank's layer has as many cations as this one. What HSE06 adds to the blank is taken from a blank with eight. No cell was tested for whether bonds still join the silica to the hafnia.", "check_against_measurements": "At this dose the method failed its check. With La, Al and Y, mean shifts from the blank were 0.165 V off, where predicting no shift gives 0.166, though the three came out in the measured order. From the stack with no layer, which wasn't the check's zero, they were 0.05 V off. The measured values were interpolated or scaled from other doses, and the other elements and quantities are unchecked at this one. No measured shift was compared for Ra.", "limits": "There is no silicon channel, gate metal or fixed charge, and the layer was put at the interface by hand. The potentials have no explicit long-range electrostatics. PET-MAD's energies favour large dipoles more than r²SCAN's do, so it probably exaggerates differences between layers. The slab's free faces can set its gap. The melt's height is fixed by an assumed volume for each oxide, which the added thickness mostly repeats.", "note": "This is one small glass. Its step scatters from glass to glass by 0.6 to 1.2 V, depending on the layer, so only the mean of many is a prediction. A state's shares are as the DFT code divides it among the atoms, and another division would give other shares.", "zero_of_the_shifts": "The blank only adds HfO₂ to HfO₂, which should shift nothing, yet its vacuum step lies 0.21 ± 0.05 V from that of the stack with no layer, for an unknown cause. So the zero of these shifts is unsure by about that much, and those from the blank were mostly more negative than the measured ones.", "threshold_shift_of_all_cells_V": {"mean": -0.875, "standard_error": 0.082, "cells": 128, "mean_from_the_stack_with_no_layer": -0.662}, "r2SCAN": {"vacuum_step_hafnia_less_silica_eV": -1.083, "slab_gap_eV": 3.358, "highest_filled_state_shares": {"O": 0.95, "Si": 0.03, "Hf": 0.0, "Ra": 0.02}, "lowest_empty_state_shares": {"O": 0.4, "Si": 0.0, "Hf": 0.59, "Ra": 0.0}, "threshold_shift_V": 0.424, "largest_force_left_eV_per_angstrom": 0.482, "dopants": {"Ra": {"effective_coordination_number": 5.78, "oxygen_bond_angstrom": 2.778, "share_of_its_oxygens_on_Si": 0.45, "share_of_its_oxygens_on_Hf": 0.64}}, "Si_O_Si_bridges": 45, "oxygens_on_one_Si": 6, "O_O_bonds": 0}, "structure_from_the_learned_potentials": {"cell_angstrom": [10.5, 10.5, 28.0], "elements": "O O Si O O Si O O O O Si Si O Si O O Si Si Si O Si O O O Si Si O O O O Si Si O O O O Si O O O O O Si O Si Si O Si O O O O Si O O O O O O O O Si O Si Si Si O O Si O O O O O Hf O O O O O O Hf Hf Hf Hf O Hf Hf O O O O O O O Hf O Hf O O O O O O Hf O Hf Hf O O Hf O Hf O O O O O Hf Hf Hf O O Hf O O O Hf O O O Hf Hf O O Hf O O O O Hf Hf O O O O Ra Ra Ra O O Ra", "tags": "10011100110111100111001010010100011010000001010000110001011001111111010121122121211112211111222221211221122211222122111111112222111221221211222211111111", "positions_angstrom": [[9.324, 5.499, 12.329], [4.109, 6.675, 7.329], [1.584, 4.051, 7.852], [6.227, 7.935, 13.05], [6.898, 5.419, 11.254], [1.528, 4.309, 11.017], [2.352, 7.379, 5.576], [8.678, 5.124, 7.469], [3.272, 2.089, 9.867], [8.855, 3.257, 9.524], [1.629, 8.667, 6.296], [7.947, 4.706, 12.336], [2.377, 7.959, 10.464], [1.479, 8.918, 9.504], [6.258, 10.487, 12.351], [1.655, 8.47, 7.922], [7.398, 9.168, 8.385], [3.028, 6.845, 11.436], [7.099, 9.336, 13.071], [4.33, 6.198, 10.707], [3.836, 0.393, 6.154], [2.869, 3.189, 7.384], [1.752, 5.797, 11.687], [0.127, 3.354, 7.688], [4.857, 7.576, 13.95], [7.943, 5.652, 6.105], [7.91, 9.407, 5.285], [10.476, 9.096, 10.194], [6.96, 10.434, 7.465], [3.554, 7.218, 12.959], [5.672, 6.67, 7.749], [6.789, 10.482, 5.844], [5.194, 10.15, 5.604], [2.119, 10.391, 9.514], [4.562, 1.809, 12.214], [5.534, 3.272, 6.51], [9.164, 9.869, 10.807], [0.074, 8.82, 5.808], [6.182, 8.06, 8.444], [6.534, 6.389, 6.417], [7.602, 4.289, 5.233], [2.514, 9.981, 5.902], [3.943, 3.288, 6.154], [4.724, 10.495, 10.222], [9.007, 8.393, 6.011], [4.715, 0.198, 11.858], [3.984, 0.674, 7.759], [2.973, 6.073, 6.323], [8.116, 2.613, 7.136], [3.692, 1.853, 5.4], [9.494, 0.976, 10.962], [1.744, 4.425, 9.439], [9.042, 3.619, 7.984], [3.614, 4.779, 5.5], [7.008, 1.477, 5.2], [5.113, 6.261, 14.861], [8.846, 6.849, 5.458], [8.223, 3.064, 11.93], [3.548, 9.928, 12.55], [8.65, 8.45, 7.609], [5.913, 5.393, 8.717], [3.539, 0.61, 9.29], [7.33, 9.653, 14.657], [9.378, 2.61, 10.896], [3.977, 2.812, 11.111], [5.606, 5.241, 10.32], [8.574, 9.292, 12.275], [5.14, 3.721, 10.534], [7.038, 2.917, 5.97], [7.897, 9.653, 9.826], [1.665, 5.462, 7.074], [2.771, 3.604, 11.852], [0.432, 5.98, 22.794], [6.729, 6.027, 18.59], [2.976, 4.246, 18.707], [8.072, 7.721, 20.785], [5.352, 0.725, 20.98], [9.286, 2.452, 19.144], [8.117, 2.469, 22.74], [9.149, 9.505, 19.108], [0.427, 2.48, 22.799], [7.699, 7.822, 18.584], [2.837, 7.576, 18.623], [10.487, 6.193, 17.512], [5.367, 6.032, 16.908], [0.425, 9.482, 22.8], [6.824, 4.22, 22.367], [5.959, 9.722, 16.228], [6.702, 9.741, 18.229], [9.174, 0.824, 17.083], [4.63, 8.907, 14.911], [0.464, 6.018, 15.642], [8.072, 4.218, 20.782], [8.117, 9.466, 22.746], [5.352, 4.225, 20.977], [1.574, 7.731, 22.371], [0.102, 0.728, 20.983], [2.906, 0.783, 18.597], [2.822, 7.736, 20.784], [9.527, 4.233, 17.282], [9.177, 6.018, 19.146], [8.072, 0.717, 20.787], [5.352, 7.728, 20.979], [1.222, 0.385, 17.602], [5.41, 2.539, 17.296], [0.1, 7.73, 20.984], [4.236, 2.476, 21.266], [6.823, 7.721, 22.37], [6.478, 7.774, 16.771], [6.5, 1.228, 16.228], [1.572, 0.73, 22.374], [8.121, 5.965, 22.74], [9.488, 2.475, 21.268], [4.147, 2.458, 19.083], [5.676, 2.474, 22.794], [2.868, 9.482, 22.744], [0.648, 2.54, 15.517], [1.692, 2.702, 18.476], [7.926, 4.289, 18.593], [10.287, 9.488, 17.112], [0.077, 2.367, 17.376], [3.628, 9.442, 19.068], [3.733, 7.194, 16.961], [7.966, 0.772, 18.721], [2.823, 4.228, 20.781], [2.873, 5.98, 22.735], [2.87, 2.483, 22.743], [9.49, 5.974, 21.268], [0.096, 9.447, 15.247], [4.01, 4.149, 16.938], [4.114, 5.937, 19.161], [9.486, 9.477, 21.272], [6.821, 0.72, 22.371], [4.112, 0.79, 16.973], [5.679, 5.974, 22.791], [4.24, 5.977, 21.262], [9.08, 7.725, 17.129], [0.102, 4.225, 20.983], [1.616, 5.676, 18.522], [1.051, 8.069, 17.869], [1.577, 4.228, 22.369], [4.235, 9.478, 21.27], [5.674, 9.473, 22.798], [2.823, 0.734, 20.788], [0.299, 3.297, 11.34], [6.607, 4.181, 16.896], [8.37, 2.195, 14.529], [2.314, 0.088, 14.662], [8.854, 6.867, 14.397], [7.395, 4.529, 13.834], [6.77, 2.445, 18.762], [2.215, 4.621, 14.608]]}, "structure_after_r2SCAN": {"cell_angstrom": [10.5, 10.5, 28.0], "elements": "O O Si O O Si O O O O Si Si O Si O O Si Si Si O Si O O O Si Si O O O O Si Si O O O O Si O O O O O Si O Si Si O Si O O O O Si O O O O O O O O Si O Si Si Si O O Si O O O O O Hf O O O O O O Hf Hf Hf Hf O Hf Hf O O O O O O O Hf O Hf O O O O O O Hf O Hf Hf O O Hf O Hf O O O O O Hf Hf Hf O O Hf O O O Hf O O O Hf Hf O O Hf O O O O Hf Hf O O O O Ra Ra Ra O O Ra", "tags": "10011100110111100111001010010100011010000001010000110001011001111111010121122121211112211111222221211221122211222122111111112222111221221211222211111111", "positions_angstrom": [[9.462, 5.606, 11.48], [4.109, 6.675, 7.329], [1.584, 4.051, 7.852], [6.391, 7.932, 12.819], [6.813, 5.42, 11.3], [1.524, 4.308, 11.03], [2.352, 7.379, 5.576], [8.678, 5.124, 7.469], [3.254, 2.061, 9.85], [8.854, 3.256, 9.522], [1.629, 8.667, 6.296], [8.175, 4.926, 12.115], [2.341, 7.876, 10.474], [1.527, 8.89, 9.506], [6.46, 10.536, 12.288], [1.655, 8.47, 7.922], [7.398, 9.168, 8.385], [3.059, 6.784, 11.425], [7.249, 9.315, 12.971], [4.269, 6.084, 10.612], [3.836, 0.393, 6.154], [2.869, 3.189, 7.384], [1.76, 5.776, 11.762], [0.127, 3.354, 7.688], [5.103, 7.481, 13.759], [7.943, 5.652, 6.105], [7.91, 9.407, 5.285], [10.526, 9.152, 10.143], [6.96, 10.434, 7.465], [3.7, 7.118, 12.901], [5.672, 6.67, 7.749], [6.789, 10.482, 5.844], [5.194, 10.15, 5.604], [2.258, 10.306, 9.582], [4.523, 1.709, 12.194], [5.534, 3.272, 6.51], [9.21, 9.917, 10.738], [0.074, 8.82, 5.808], [6.182, 8.06, 8.444], [6.534, 6.389, 6.417], [7.602, 4.289, 5.233], [2.514, 9.981, 5.902], [3.943, 3.288, 6.154], [4.913, 10.595, 10.116], [9.007, 8.393, 6.011], [4.927, 0.147, 11.759], [3.984, 0.674, 7.759], [2.973, 6.073, 6.323], [8.116, 2.613, 7.136], [3.692, 1.853, 5.4], [9.474, 1.019, 10.921], [1.729, 4.442, 9.443], [9.042, 3.619, 7.984], [3.614, 4.779, 5.5], [7.008, 1.477, 5.2], [5.406, 6.067, 14.511], [8.846, 6.849, 5.458], [8.323, 3.203, 11.985], [3.887, 9.679, 12.375], [8.65, 8.45, 7.609], [5.913, 5.393, 8.717], [3.615, 0.6, 9.294], [7.561, 9.533, 14.536], [9.398, 2.653, 10.904], [4.0, 2.756, 11.08], [5.594, 5.174, 10.303], [8.723, 9.279, 12.182], [5.203, 3.624, 10.504], [7.038, 2.917, 5.97], [7.924, 9.675, 9.798], [1.665, 5.462, 7.074], [2.846, 3.633, 11.801], [0.878, 5.64, 22.498], [7.184, 5.68, 18.231], [3.423, 3.909, 18.415], [8.518, 7.382, 20.489], [5.798, 0.386, 20.684], [9.753, 2.111, 18.868], [8.562, 2.13, 22.444], [9.611, 9.187, 18.794], [0.872, 2.141, 22.503], [8.162, 7.512, 18.272], [3.262, 7.197, 18.312], [10.863, 5.848, 17.093], [5.89, 5.724, 16.48], [0.871, 9.143, 22.504], [7.27, 3.881, 22.071], [6.301, 9.472, 16.135], [7.135, 9.366, 18.121], [9.756, 0.507, 16.804], [4.908, 8.712, 14.832], [0.808, 5.635, 15.246], [8.518, 3.879, 20.486], [8.562, 9.127, 22.45], [5.797, 3.886, 20.681], [2.02, 7.392, 22.075], [0.547, 0.388, 20.687], [3.404, 0.429, 18.324], [3.268, 7.398, 20.488], [9.948, 3.853, 16.989], [9.641, 5.692, 18.843], [8.518, 0.378, 20.491], [5.797, 7.389, 20.683], [1.777, 0.018, 17.296], [5.923, 2.24, 17.171], [0.545, 7.391, 20.688], [4.682, 2.137, 20.97], [7.268, 7.382, 22.074], [6.833, 7.518, 16.55], [7.215, 0.86, 16.449], [2.018, 0.391, 22.078], [8.567, 5.626, 22.444], [9.933, 2.136, 20.973], [4.632, 2.116, 18.822], [6.121, 2.134, 22.498], [3.313, 9.143, 22.449], [1.264, 2.369, 15.387], [2.201, 2.287, 18.343], [8.403, 3.991, 18.334], [10.775, 9.148, 16.843], [0.621, 2.014, 17.178], [4.098, 9.061, 18.738], [4.178, 6.722, 16.69], [8.401, 0.484, 18.338], [3.269, 3.889, 20.485], [3.318, 5.641, 22.439], [3.316, 2.144, 22.447], [9.935, 5.635, 20.972], [0.66, 9.112, 14.992], [4.544, 3.812, 16.699], [4.496, 5.594, 18.93], [9.931, 9.138, 20.976], [7.267, 0.381, 22.076], [4.683, 0.489, 16.713], [6.125, 5.635, 22.495], [4.685, 5.638, 20.967], [9.495, 7.424, 16.754], [0.547, 3.886, 20.687], [2.055, 5.236, 17.985], [1.471, 7.664, 17.585], [2.023, 3.889, 22.073], [4.681, 9.138, 20.974], [6.12, 9.134, 22.502], [3.268, 0.395, 20.492], [0.395, 3.172, 11.344], [7.127, 3.796, 16.54], [8.85, 2.754, 14.659], [2.709, 0.035, 14.464], [9.949, 7.188, 13.594], [8.089, 5.08, 13.714], [7.239, 2.231, 18.652], [2.95, 4.556, 14.519]]}, "run_times": ["melt and quench of 2 cells with the learned potential PET-MAD, 64 runs (152 atoms): 1,861 to 4,522 s each on 4 vCPUs (AMD EPYC, Intel Xeon).", "r²SCAN relaxation, 128 runs (152 atoms): 225 to 1,373 s each on 16 vCPUs (AMD EPYC, Intel Xeon).", "HSE06 single point, 4 runs (152 atoms): 377 to 443 s each on 16 vCPUs (AMD EPYC)."]}